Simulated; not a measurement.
{"subject": "A step of wet etching: the Si–Sn bond of SiH₃–SnH₃, attacked in water by OH⁻, with 3 further water molecules", "context": "The cluster is a free molecule that stands for one site of SiGeSn, with no lattice to hold it. The etchant is met in TMAH, KOH and ammonia baths. Clusters and etchants are crossed systematically, so this needn't be a workable etch, and one step's rate isn't a film's etch rate.", "cluster_smiles": "[SiH3:1][SnH3:2]", "etchant_smiles": "[OH-:3]", "numbered_atoms": "1 is the centre, 2 leaves it, and 3 or an atom like it attacks. Protons on N, O, S and halogens are free to move, so the names are of the starting forms.", "total_charge": -1, "method": {"search": "A learned potential (OrbMol-v2), with a correction for the solvent that we fitted to DFT, searched at random for the complexes, intermediates and saddles, with protons passing directly or by way of the other molecules. It kept only paths on which the named etchant breaks the named bond, though a water may bind the centre too, and which leave the cluster's other bonds whole. So an attack by another of the molecules, on another bond or on a capping group may be faster. Most of that search ran on a quicker network that we taught to copy the potential, which then refined the lowest. All structures are closed shells, so no path by way of radicals, or of the solid's own electrons and holes, was searched.", "structures_and_vibrations": "B3LYP-D4 in PySCF, in a C-PCM continuum of water with SMD's radii (but at least 2 Å for metals), then converged the lowest candidates, followed each saddle downhill to both its ends by relaxations in short steps, and gave the vibrations, by differences of its forces. Its basis is def2-SVP on H to F, and def2-TZVP on heavier atoms without the main groups' f functions, with diffuse functions on N, chalcogens and halogens. Every structure, vibration and energy here is from DFT or beyond. ", "energies": "Final energies are single points by PySCF, in the def2-TZVPD basis with density fitting, in SMD's continuum of water at 25 °C, with SMD18's radii for Br and I and at least 2 Å for each metal. Elements past Kr have def2's scalar-relativistic core potentials, and there is no other relativity, no spin–orbit coupling and no counterpoise correction. The second continuum is C-PCM, with 1.2 times the van der Waals radii (1.32 Å for H, and at least 2.4 Å for metals) and no surface tensions. The values in a vacuum are on the same structures. There most ions with two or more negative charges don't bind their last electrons, which only the basis holds in. CCSD(T) is a composite estimate of its basis limit in a vacuum, with ωB97M-V's solvation energy added: Hartree–Fock in quadruple zeta, MP2's correlation extrapolated from triple and quadruple zeta (both by PySCF), and Psi4's DLPNO-CCSD(T) less its local MP2 in triple zeta, with its normal cut-offs, but for a tight one on pairs and looser ones on triples. The bases are jun-cc-pV(n+d)Z for H, B to F and Al to Cl, cc-pwCVnZ for the d block, and aug-cc-pwCVnZ less its highest diffuse shell for the heavier p block, with core potentials from Cu on. The d block's outer cores and the heavier p block's d shells are correlated, and other cores are frozen. On 14 small reactions of ours, the local approximation was 0.014 eV (0.6% of their mean size) from canonical CCSD(T) on average, and at most 0.04 eV (3%), and bound every complex a little too weakly. ωB97M-V was repeated in def2-QZVPPD, as a check of the basis. Psi4 repeated ωB97M-V as a second code, with PCMSolver's IEF-PCM on the same spheres, in the median of five tilings. It began from PySCF's orbitals in a small basis, and took from PySCF SMD's surface tensions and any core potentials' integrals.", "charges_and_bond_orders": "Charges, Wiberg's bond orders (both in intrinsic atomic orbitals) and frontier levels are ωB97M-V's in SMD. Atoms are numbered by their lines in that point's own structure, and angles are in degrees.", "free_energies": "A free energy adds to each method's energy the zero-point and thermal terms of a rigid rotor and harmonic oscillator, with Grimme's free-rotor entropy for soft modes, at 1 mol/L. Each state is the lowest arrangement that was found for it, with no symmetry number or entropy of conformers, so values are for one bond. Changes of conformer and of hydrogen bonds, the moves of protons away from an intermediate's centre or within the reactants' and products' complexes, and a metal's uptake of water are all taken to be fast.", "barriers_and_rates": "The barrier is the largest rise in free energy along the path, from the separate reactants, their complex, or any intermediate that is reached before that rise's top. B3LYP-D4, with estimated thermal terms, judges which minima off the path are so reached. But where such a minimum seemed deep enough to raise the barrier, and its way in lay within about 30 kJ/mol of that top, ωB97M-V at 25 °C settles it for all methods. Every method's barrier is along the path that is lowest by ωB97M-V, which needn't be its own lowest. Rates are Eyring's, with no tunnelling or recrossing. The continuum is that of pure water at 25 °C at every temperature, which is a rough stand-in for a hot or concentrated bath, and its own entropy is counted in the energy. Bringing molecules together costs a gas's entropy here, so a barrier from the separate reactants probably grows too fast with temperature, by roughly 15 kJ/mol in 100 K, and these rates give no reliable activation energy."}, "known_errors": "These calculations missed their check against measurements, in every method. On 31 measured rates of molecules in water, ωB97M-V's barriers are 13 kJ/mol (17%) off on average, which is over a hundredfold in rate. It orders 49 of 53 clearly different pairs of molecules' rates rightly, but its differences are about as far off as the measured ones are large. Against 19 etch rates of Si, Ge and their compounds, each taken as one site's barrier, it's 27 kJ/mol (30%) off, and orders only 16 of 21 clear pairs rightly, so it doesn't predict selectivities. Its 22 activation energies are 30 kJ/mol (51%) too low on average. No molecule tested an oxidation, fluoride's attack on Si, or any bond of Si or Ge but Si–O, and nothing tested HfO₂, ZrO₂, a low-k film or any III–V compound but AlN. Water's own path also runs in such a bath, so a barrier above water's doesn't mean that this etchant slows the step. In our own tests, three new searches in place of the one, with an earlier and less thorough way of following them up, moved 102 barriers by 4 kJ/mol (6%) on average, 13 of them by over 10, and by at most 26. Converging and vibrating the structures again in a triple-zeta basis on every atom moved 21 smaller cases' barriers by 1.2 kJ/mol (1.4%) on average, and by at most 4. The forces leave out the grid's response. Adding it, on a finer grid, moved 34 structures' free energies by 0.3 kJ/mol on average (0.4% of a typical barrier), and by at most 3.", "separate_reactants": {"about": "The zero of every level is the cluster alone at 1 mol/L, and the etchant together with its waters at 1 mol/L, each in the continuum.", "cluster": {"centre": "Si1", "centre's_charge": 0.31, "centre's_neighbours": [{"atoms": "Si1–Sn2", "group": "SnH₃, which leaves", "length_ang": 2.578, "bond_order": 0.99, "charge": 0.55}, {"atoms": "Si1–H3", "group": "H", "length_ang": 1.486, "bond_order": 0.97, "charge": -0.13, "angle_from_the_leaving_atom": 110}, {"atoms": "Si1–H4", "group": "H", "length_ang": 1.486, "bond_order": 0.97, "charge": -0.13, "angle_from_the_leaving_atom": 110}, {"atoms": "Si1–H5", "group": "H", "length_ang": 1.486, "bond_order": 0.97, "charge": -0.13, "angle_from_the_leaving_atom": 110}], "highest_filled_eV": -9.664, "lowest_empty_eV": 0.976}, "etchant_with_its_waters": {"molecules": "OH⁻ + 3 H₂O", "highest_filled_eV": -9.85}}, "mechanism": "associative: the centre takes a new group, and the bond breaks afterwards", "lowest_path_found": [{"point": "the reactants' complex", "molecules": "SiSnH₆ + OH⁻ + 3 H₂O", "free_energy_at_25_C_kJ_per_mol": {"ωB97M-V": 32.6, "PBE0-D3(BJ)": 33.0, "r²SCAN-D4": 32.6, "LC-ωPBE-D3(BJ)": 33.3, "CCSD(T)": 33.7, "ωB97M-V in C-PCM": 44.1}, "energy_without_thermal_terms_by_ωB97M-V_kJ_per_mol": -22.2, "centre": "Si1", "centre's_charge": 0.31, "centre's_neighbours": [{"atoms": "Si1–Sn2", "group": "SnH₃, which leaves", "length_ang": 2.577, "bond_order": 0.99, "charge": 0.53}, {"atoms": "Si1–H7", "group": "H", "length_ang": 1.482, "bond_order": 0.97, "charge": -0.13, "angle_from_the_leaving_atom": 112}, {"atoms": "Si1–H8", "group": "H", "length_ang": 1.487, "bond_order": 0.96, "charge": -0.13, "angle_from_the_leaving_atom": 109}, {"atoms": "Si1–H9", "group": "H", "length_ang": 1.486, "bond_order": 0.96, "charge": -0.13, "angle_from_the_leaving_atom": 110}]}, {"point": "saddle 1", "what": "Between the two ends of its descents, Si1–O3 forms.", "unstable_mode_per_cm": "116i", "that_mode_mostly_changes": ["Si1–O3"], "free_energy_at_25_C_kJ_per_mol": {"ωB97M-V": 52.7, "PBE0-D3(BJ)": 55.2, "r²SCAN-D4": 51.3, "LC-ωPBE-D3(BJ)": 58.7, "CCSD(T)": 57.9, "ωB97M-V in C-PCM": 44.7}, "energy_without_thermal_terms_by_ωB97M-V_kJ_per_mol": -13.7, "centre": "Si1", "centre's_charge": 0.38, "centre's_neighbours": [{"atoms": "Si1–Sn2", "group": "SnH₃, which leaves", "length_ang": 2.564, "bond_order": 0.98, "charge": 0.51}, {"atoms": "Si1–O3", "group": "OH", "length_ang": 2.413, "bond_order": 0.15, "charge": -0.92, "hydrogen_bonds_accepted": 2, "angle_from_the_leaving_atom": 80}, {"atoms": "Si1–H7", "group": "H", "length_ang": 1.52, "bond_order": 0.86, "charge": -0.22, "angle_from_the_leaving_atom": 102}, {"atoms": "Si1–H8", "group": "H", "length_ang": 1.483, "bond_order": 0.95, "charge": -0.15, "angle_from_the_leaving_atom": 117}, {"atoms": "Si1–H9", "group": "H", "length_ang": 1.482, "bond_order": 0.94, "charge": -0.15, "angle_from_the_leaving_atom": 116}]}, {"point": "intermediate 1", "what": "an adduct", "molecules": "SiSnH₇O⁻ + 3 H₂O", "free_energy_at_25_C_kJ_per_mol": {"ωB97M-V": 38.9, "PBE0-D3(BJ)": 41.2, "r²SCAN-D4": 39.0, "LC-ωPBE-D3(BJ)": 48.2, "CCSD(T)": 42.8, "ωB97M-V in C-PCM": 31.3}, "energy_without_thermal_terms_by_ωB97M-V_kJ_per_mol": -31.3, "centre": "Si1", "centre's_charge": 0.52, "centre's_neighbours": [{"atoms": "Si1–Sn2", "group": "SnH₃, which leaves", "length_ang": 2.619, "bond_order": 0.91, "charge": 0.4}, {"atoms": "Si1–O4", "group": "OH", "length_ang": 1.898, "bond_order": 0.36, "charge": -0.89, "hydrogen_bonds_accepted": 2, "angle_from_the_leaving_atom": 86}, {"atoms": "Si1–H7", "group": "H", "length_ang": 1.501, "bond_order": 0.9, "charge": -0.19, "angle_from_the_leaving_atom": 121}, {"atoms": "Si1–H8", "group": "H", "length_ang": 1.5, "bond_order": 0.9, "charge": -0.19, "angle_from_the_leaving_atom": 121}, {"atoms": "Si1–H9", "group": "H", "length_ang": 1.564, "bond_order": 0.78, "charge": -0.29, "angle_from_the_leaving_atom": 90}]}, {"point": "saddle 2", "what": "Between the two ends of its descents, Si1–Sn2 breaks.", "unstable_mode_per_cm": "236i", "that_mode_mostly_changes": ["Si1–O4", "Si1–Sn2"], "free_energy_at_25_C_kJ_per_mol": {"ωB97M-V": 42.2, "PBE0-D3(BJ)": 44.7, "r²SCAN-D4": 40.5, "LC-ωPBE-D3(BJ)": 56.6, "CCSD(T)": 46.3, "ωB97M-V in C-PCM": 33.2}, "energy_without_thermal_terms_by_ωB97M-V_kJ_per_mol": -26.4, "centre": "Si1", "centre's_charge": 0.63, "centre's_neighbours": [{"atoms": "Si1–Sn2", "group": "SnH₃, which leaves", "length_ang": 2.713, "bond_order": 0.77, "charge": 0.26}, {"atoms": "Si1–O4", "group": "OH", "length_ang": 1.805, "bond_order": 0.47, "charge": -0.88, "hydrogen_bonds_accepted": 2, "angle_from_the_leaving_atom": 84}, {"atoms": "Si1–H7", "group": "H", "length_ang": 1.494, "bond_order": 0.92, "charge": -0.19, "angle_from_the_leaving_atom": 103}, {"atoms": "Si1–H8", "group": "H", "length_ang": 1.521, "bond_order": 0.83, "charge": -0.23, "angle_from_the_leaving_atom": 149}, {"atoms": "Si1–H9", "group": "H", "length_ang": 1.537, "bond_order": 0.81, "charge": -0.24, "angle_from_the_leaving_atom": 85}]}, {"point": "intermediate 2", "what": "an intermediate with the bond broken and a new group on the centre", "molecules": "SiH₄O + SnH₃⁻ + 3 H₂O", "free_energy_at_25_C_kJ_per_mol": {"ωB97M-V": -25.4, "PBE0-D3(BJ)": -20.4, "r²SCAN-D4": -30.8, "LC-ωPBE-D3(BJ)": 3.9, "CCSD(T)": -22.7, "ωB97M-V in C-PCM": -36.0}, "energy_without_thermal_terms_by_ωB97M-V_kJ_per_mol": -93.7, "centre": "Si1", "centre's_charge": 1.04, "centre's_neighbours": [{"atoms": "Si1–Sn2", "group": "SnH₃, which leaves", "length_ang": 6.885, "bond_order": 0, "charge": -0.14}, {"atoms": "Si1–O3", "group": "OH", "length_ang": 1.653, "bond_order": 0.76, "charge": -0.92, "hydrogen_bonds_accepted": 1, "angle_from_the_leaving_atom": 9}, {"atoms": "Si1–H7", "group": "H", "length_ang": 1.486, "bond_order": 0.9, "charge": -0.19, "angle_from_the_leaving_atom": 103}, {"atoms": "Si1–H8", "group": "H", "length_ang": 1.481, "bond_order": 0.93, "charge": -0.17, "angle_from_the_leaving_atom": 114}, {"atoms": "Si1–H9", "group": "H", "length_ang": 1.486, "bond_order": 0.91, "charge": -0.19, "angle_from_the_leaving_atom": 112}]}, {"point": "saddle 3", "what": "Between the two ends of its descents, H13 moves from O3 to Sn2.", "unstable_mode_per_cm": "1094i", "that_mode_mostly_changes": ["O3–H13", "Sn2–H13"], "free_energy_at_25_C_kJ_per_mol": {"ωB97M-V": 8.6, "PBE0-D3(BJ)": 11.7, "r²SCAN-D4": -3.3, "LC-ωPBE-D3(BJ)": 23.2, "CCSD(T)": 10.7, "ωB97M-V in C-PCM": -2.2}, "energy_without_thermal_terms_by_ωB97M-V_kJ_per_mol": -40.1, "centre": "Si1", "centre's_charge": 1.01, "centre's_neighbours": [{"atoms": "Si1–Sn2", "group": "SnH₄, which leaves", "length_ang": 4.334, "bond_order": 0, "charge": 0.23}, {"atoms": "Si1–O3", "group": "O", "length_ang": 1.627, "bond_order": 0.85, "charge": -0.99, "hydrogen_bonds_accepted": 3, "angle_from_the_leaving_atom": 40}, {"atoms": "Si1–H7", "group": "H", "length_ang": 1.492, "bond_order": 0.89, "charge": -0.2, "angle_from_the_leaving_atom": 126}, {"atoms": "Si1–H8", "group": "H", "length_ang": 1.494, "bond_order": 0.89, "charge": -0.21, "angle_from_the_leaving_atom": 71}, {"atoms": "Si1–H9", "group": "H", "length_ang": 1.492, "bond_order": 0.89, "charge": -0.2, "angle_from_the_leaving_atom": 126}], "other_changing_bonds": [{"atoms": "Sn2–H13", "length_ang": 1.89, "bond_order": 0.69}, {"atoms": "O3–H13", "length_ang": 1.379, "bond_order": 0.26}]}, {"point": "the products' complex", "molecules": "SiH₃O⁻ + SnH₄ + 3 H₂O", "free_energy_at_25_C_kJ_per_mol": {"ωB97M-V": -61.0, "PBE0-D3(BJ)": -43.6, "r²SCAN-D4": -55.0, "LC-ωPBE-D3(BJ)": -53.0, "CCSD(T)": -59.1, "ωB97M-V in C-PCM": -56.7}, "energy_without_thermal_terms_by_ωB97M-V_kJ_per_mol": -103.8, "centre": "Si1", "centre's_charge": 1.0, "centre's_neighbours": [{"atoms": "Si1–Sn2", "group": "SnH₄, which leaves", "length_ang": 4.391, "bond_order": 0, "charge": 0.64}, {"atoms": "Si1–O3", "group": "O", "length_ang": 1.611, "bond_order": 0.9, "charge": -1.04, "hydrogen_bonds_accepted": 3}, {"atoms": "Si1–H7", "group": "H", "length_ang": 1.496, "bond_order": 0.88, "charge": -0.22}, {"atoms": "Si1–H8", "group": "H", "length_ang": 1.498, "bond_order": 0.88, "charge": -0.21}, {"atoms": "Si1–H9", "group": "H", "length_ang": 1.496, "bond_order": 0.88, "charge": -0.22}], "imaginary_modes_counted_as_real_per_cm": ["102i"]}], "barrier": {"at_25_C_kJ_per_mol": {"ωB97M-V": 52.7, "PBE0-D3(BJ)": 55.2, "r²SCAN-D4": 51.3, "LC-ωPBE-D3(BJ)": 58.7, "CCSD(T)": 57.9, "ωB97M-V in C-PCM": 44.7}, "range_over_the_methods_kJ_per_mol": 14.0, "that_range_as_percent_of_ωB97M-V's_barrier": 27, "by_ωB97M-V_it_runs": "from the separate reactants to saddle 1", "its_parts_by_ωB97M-V_kJ_per_mol": {"energy_in_a_vacuum": -74.7, "the_continuum": 61.0, "zero_point_energy": 12.5, "thermal_enthalpy": -3.6, "minus_T_times_entropy": 57.4}, "the_same_rise_by_the_structures'_B3LYP-D4_kJ_per_mol": 62.2, "the_same_rise_in_repeats_kJ_per_mol": {"ωB97M-V/def2-QZVPPD": 53.5, "ωB97M-V by Psi4": 52.5}}, "rates": [{"celsius": 25, "barrier_by_ωB97M-V_kJ_per_mol": 52.7, "log10_of_the_rate_per_second_with_1_mol_per_L_of_etchant": {"ωB97M-V": 3.6, "PBE0-D3(BJ)": 3.1, "r²SCAN-D4": 3.8, "LC-ωPBE-D3(BJ)": 2.5, "CCSD(T)": 2.7, "ωB97M-V in C-PCM": 5.0}, "log10_of_the_dilute_rate_constant_from_the_separate_reactants_by_ωB97M-V_L_per_mol_s": 3.6}, {"celsius": 80, "barrier_by_ωB97M-V_kJ_per_mol": 63.1, "log10_of_the_rate_per_second_with_1_mol_per_L_of_etchant": {"ωB97M-V": 3.5, "PBE0-D3(BJ)": 3.2, "r²SCAN-D4": 3.7, "LC-ωPBE-D3(BJ)": 2.7, "CCSD(T)": 2.8, "ωB97M-V in C-PCM": 4.7}}], "another_path": {"mechanism": "direct: no adduct of the new group was found to lie on the path", "points": ["the reactants' complex", {"point": "saddle 4", "what": "Between the two ends of its descents, Si1–O3 forms and Si1–Sn2 breaks.", "unstable_mode_per_cm": "101i", "that_mode_mostly_changes": ["Si1–O3"], "free_energy_at_25_C_kJ_per_mol": {"ωB97M-V": 56.7, "PBE0-D3(BJ)": 57.9, "r²SCAN-D4": 53.2, "LC-ωPBE-D3(BJ)": 62.6, "CCSD(T)": 60.0, "ωB97M-V in C-PCM": 49.4}, "energy_without_thermal_terms_by_ωB97M-V_kJ_per_mol": -1.0, "centre": "Si1", "centre's_charge": 0.4, "centre's_neighbours": [{"atoms": "Si1–Sn2", "group": "SnH₃, which leaves", "length_ang": 2.609, "bond_order": 0.93, "charge": 0.45}, {"atoms": "Si1–O3", "group": "OH", "length_ang": 2.658, "bond_order": 0.1, "charge": -0.95, "hydrogen_bonds_accepted": 2, "angle_from_the_leaving_atom": 178}, {"atoms": "Si1–H7", "group": "H", "length_ang": 1.478, "bond_order": 0.95, "charge": -0.14, "angle_from_the_leaving_atom": 104}, {"atoms": "Si1–H8", "group": "H", "length_ang": 1.477, "bond_order": 0.95, "charge": -0.14, "angle_from_the_leaving_atom": 104}, {"atoms": "Si1–H9", "group": "H", "length_ang": 1.479, "bond_order": 0.95, "charge": -0.14, "angle_from_the_leaving_atom": 104}]}, "intermediate 2", "saddle 3", "the products' complex"], "barrier_at_25_C_kJ_per_mol": {"ωB97M-V": 56.7, "PBE0-D3(BJ)": 57.9, "r²SCAN-D4": 53.2, "LC-ωPBE-D3(BJ)": 62.6, "CCSD(T)": 60.0, "ωB97M-V in C-PCM": 49.4}}, "net_reaction": {"about": "That bond's reaction with the neutral reagent, between separate molecules in the continuum with no explicit water, each at 1 mol/L but for water, which is pure. Against eight measured equilibria, ωB97M-V's net reactions are 28 kJ/mol (109%) too favourable for the four in which HF replaces a borate's OH, and 6 (47%) off on average for the rest.", "smiles": "O + [SiH3][SnH3] >> O[SiH3] + [SnH4]", "free_energy_at_25_C_kJ_per_mol": {"ωB97M-V": -59.1, "PBE0-D3(BJ)": -42.0, "r²SCAN-D4": -54.1, "LC-ωPBE-D3(BJ)": -51.2, "CCSD(T)": -53.8, "ωB97M-V in C-PCM": -63.1}, "energy_without_thermal_terms_by_ωB97M-V_kJ_per_mol": -43.3}, "other_saddles_or_held_points": {"about": "These are the structures' own B3LYP-D4 energies, with no thermal terms, above the reactants' complex. None is on the paths above.", "list": [{"between": ["intermediate 2", "an intermediate with the bond broken and a new group on the centre"], "is_a_saddle": true, "energy_kJ_per_mol": -11.1, "changing_bonds_ang": ["O–H 1.44", "O–H 1.06", "O–H 1.30", "O–H 1.14"]}, {"between": ["the products' complex", "an intermediate with the bond broken and a new group on the centre"], "is_a_saddle": true, "energy_kJ_per_mol": 8.8, "changing_bonds_ang": ["Sn–H 1.97", "O–H 1.29"]}]}, "starts_in_the_search": 8615, "doubts": ["Some of these results are doubtful; see the notes after them."], "series": ["MH₃–M′H₃, in which what changes is the elements M and M′", "SiH₃–SnH₃ with each etchant"], "structures_ang": {"the separate cluster": ["Si -0.126 -1.094 -0.735", "Sn 0.119 1.036 0.696", "H -1.520 -1.230 -1.232", "H 0.788 -1.042 -1.906", "H 0.206 -2.301 0.067", "H -0.261 2.438 -0.220", "H 1.726 1.204 1.277", "H -0.932 0.989 2.053"], "the reactants' complex": ["Si 2.508 0.315 0.433", "Sn 0.976 -1.755 0.527", "O -1.489 1.405 -0.474", "O -2.800 -0.861 -0.578", "O 0.140 0.793 -2.427", "O -1.026 1.362 2.100", "H 1.726 1.574 0.399", "H 3.385 0.337 1.634", "H 3.375 0.253 -0.772", "H 1.909 -3.172 0.804", "H -0.171 -1.637 1.799", "H 0.114 -1.988 -0.940", "H -2.079 2.132 -0.720", "H -2.095 -1.523 -0.636", "H -2.306 0.027 -0.544", "H -0.491 1.050 -1.672", "H 0.290 -0.155 -2.300", "H -0.760 0.446 2.265", "H -1.207 1.396 1.100"], "saddle 1": ["Si -0.405 1.804 0.122", "Sn -0.624 0.951 2.530", "O -0.899 -0.519 -0.301", "O 2.175 -1.495 -1.943", "O -0.370 -0.668 -2.813", "O 1.048 -1.952 0.584", "H -0.050 3.266 0.339", "H -1.662 1.942 -0.654", "H 0.785 1.339 -0.629", "H 0.700 -0.056 2.983", "H -2.046 0.013 2.788", "H -0.671 2.207 3.721", "H -1.801 -0.743 -0.032", "H 1.909 -1.670 -1.012", "H 1.339 -1.176 -2.353", "H -0.649 -0.591 -1.827", "H -0.397 0.237 -3.157", "H 1.383 -1.486 1.365", "H 0.233 -1.403 0.289"], "intermediate 1": ["Si -1.194 -1.393 -1.251", "Sn 1.299 -0.627 -1.499", "O 0.852 2.109 2.410", "O -1.264 -0.259 0.269", "O -0.605 2.333 0.004", "O 0.493 -0.688 2.256", "H -2.310 -0.610 -1.878", "H -1.565 -2.562 -0.387", "H -1.028 -2.296 -2.517", "H 2.092 -1.389 -2.845", "H 1.562 1.065 -1.784", "H 2.358 -0.965 -0.164", "H 0.370 2.309 1.576", "H -2.148 -0.278 0.671", "H -0.875 1.372 0.063", "H 0.050 2.348 -0.711", "H 0.798 1.129 2.459", "H -0.170 -0.573 1.516", "H 1.284 -1.026 1.810"], "saddle 2": ["Si -1.266 -1.416 -1.192", "Sn 1.306 -0.594 -1.455", "O 0.828 2.179 2.360", "O -1.267 -0.347 0.261", "O -0.727 2.319 -0.006", "O 0.615 -0.633 2.240", "H -1.984 -0.587 -2.207", "H -2.296 -2.290 -0.493", "H -0.834 -2.580 -2.099", "H 1.945 -1.076 -3.016", "H 1.783 1.092 -1.399", "H 2.508 -1.290 -0.388", "H 0.300 2.348 1.549", "H -2.099 -0.449 0.757", "H -0.947 1.353 0.054", "H -0.049 2.358 -0.699", "H 0.838 1.197 2.410", "H -0.056 -0.577 1.512", "H 1.401 -1.005 1.811"], "intermediate 2": ["Si -2.864 0.734 1.431", "Sn 3.472 0.692 -1.260", "O -1.288 0.895 0.960", "O 0.471 -2.038 -0.991", "O 0.792 -0.896 1.556", "O -0.581 0.485 -1.560", "H -3.408 -0.596 1.053", "H -2.882 0.877 2.905", "H -3.718 1.784 0.818", "H 2.827 -0.920 -1.788", "H 2.862 0.414 0.426", "H 1.907 1.495 -1.713", "H 0.057 -0.249 1.467", "H -0.326 -0.464 -1.460", "H 1.340 -1.757 -1.349", "H 0.535 -1.777 -0.043", "H 1.574 -0.412 1.213", "H -1.061 0.800 -0.014", "H 0.290 0.931 -1.652"], "saddle 3": ["Si 1.831 -2.085 -0.265", "Sn 0.025 1.007 2.176", "O 0.637 -0.982 -0.339", "O -2.195 1.566 -1.042", "O 0.332 1.052 -2.026", "O -2.051 -1.305 -0.700", "H 1.321 -3.479 -0.418", "H 2.543 -2.020 1.046", "H 2.855 -1.878 -1.331", "H 1.238 2.129 2.749", "H -1.276 2.130 1.818", "H -0.546 0.367 3.701", "H 0.442 -0.184 0.768", "H -1.280 1.476 -1.406", "H -2.057 1.857 -0.126", "H 0.996 1.719 -1.798", "H 0.524 0.278 -1.423", "H -1.071 -1.291 -0.570", "H -2.266 -0.357 -0.814"], "the products' complex": ["Si 2.055 -0.145 0.391", "Sn -1.555 -2.497 -0.458", "O 0.781 0.819 0.185", "O -1.283 0.799 1.837", "O 1.062 3.448 0.374", "O -0.471 0.967 -2.140", "H 1.992 -0.931 1.663", "H 3.346 0.614 0.441", "H 2.209 -1.147 -0.710", "H -0.910 -2.121 -1.999", "H -0.296 -2.549 0.697", "H -2.331 -4.023 -0.530", "H -0.498 0.778 1.212", "H -1.900 0.149 1.469", "H -2.701 -1.304 -0.013", "H 0.286 3.742 0.872", "H 0.961 2.451 0.314", "H -0.758 0.064 -2.341", "H 0.011 0.886 -1.264"], "saddle 4": ["Si -0.075 0.405 -1.317", "Sn -1.003 -0.462 -3.596", "O 0.837 1.225 1.042", "O 2.173 -0.895 1.508", "O -0.233 -1.691 2.745", "O -1.314 0.884 2.360", "H 1.367 0.601 -1.575", "H -0.391 -0.686 -0.373", "H -0.829 1.655 -1.088", "H -0.313 -1.960 -4.120", "H -0.745 0.619 -4.922", "H -2.709 -0.748 -3.600", "H 1.243 2.094 0.920", "H 1.715 0.012 1.317", "H 2.847 -0.707 2.177", "H 0.645 -1.507 2.340", "H -0.707 -0.833 2.649", "H -2.042 0.890 1.723", "H -0.465 1.104 1.811"]}, "notes_on_the_results": {"doubts": ["For the products' complex: a further imaginary mode of 102i cm⁻¹ remained, though it was pushed along that mode and relaxed again."]}, "run_times": ["search by a learned potential (OrbMol-v2) plus a model of solvation, 2 runs (11 to 19 atoms): 298 to 1,699 s each on 16 vCPUs (AMD EPYC).", "convergence of saddles, with the descents to their ends, by B3LYP-D4 in C-PCM water, in PySCF, 6 runs (19 atoms): 377 to 512 s each on 4 vCPUs (AMD EPYC).", "relaxation of the lowest candidates by B3LYP-D4 in C-PCM water, in PySCF, 11 runs (3 to 19 atoms): 13 to 335 s each on 4 vCPUs (AMD EPYC).", "vibrations by B3LYP-D4 in C-PCM water, in PySCF, 8 runs (19 atoms): 193 to 292 s each on 16 vCPUs (AMD EPYC, Intel Xeon).", "def2-TZVPD single points in PySCF, in four functionals in SMD water, and in ωB97M-V also in C-PCM and a vacuum, 15 runs (3 to 19 atoms): 18 to 409 s each on 4 vCPUs (AMD EPYC, Intel Xeon).", "search by a learned potential (OrbMol-v2) plus a model of solvation, 4 runs (3 to 8 atoms): 10 to 18 s each on 4 vCPUs (AMD EPYC).", "vibrations by B3LYP-D4 in C-PCM water, in PySCF, 5 runs (3 to 11 atoms): 7 to 101 s each on 4 vCPUs (AMD EPYC).", "ωB97M-V/def2-QZVPPD single point in SMD water, in PySCF, 8 runs (19 atoms): 123 to 158 s each on 8 vCPUs (AMD EPYC).", "ωB97M-V/def2-QZVPPD single point in SMD water, in PySCF, 2 runs (8 to 11 atoms): 34 to 61 s each on 4 vCPUs (AMD EPYC)."]}